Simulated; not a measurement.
{"formula": "NaYbS2", "space_group": "R-3m", "property": "altermagnetism and spin splitting", "method": {"name": "r²SCAN", "program": "dft", "known_error": "Its classing of a given order agreed with a second analysis for all 137 antiferromagnets in our tests, so it is as sure as the calculated order and structure."}, "notes": ["These values belong to the calculated collinear order, which may well not be the real one, and another order would have others.", "The values leave out spin–orbit coupling.", "The remaining notes are on the crystal's structure and ground state.", "r²SCAN binds trivalent Yb too weakly, by about 0.6 eV for each Yb atom beyond its usual error, and divalent YbCl₂ by 0.4, in our tests against measurement. It also puts Yb's filled 4f levels too high, which narrows the gap of a compound of divalent Yb or closes it.", "r²SCAN can give a metal moments that are too large, or that the real one lacks, and can choose the wrong order."], "caution": "The crystal's structure or ground state is in some doubt; see the notes after the results.", "values": {"is_altermagnet": false, "largest_spin_moment_within_a_sphere_μB": 0.76}, "structure": {"cell": {"a": 3.95, "c": 19.53}, "sites": [["Na", "3a", 0, 0, 0], ["Yb", "3b", 0, 0, 0.5], ["S", "6c", 0, 0, 0.2415]], "relaxed_in": "r²SCAN", "starting_structure": "a measured one from the Crystallography Open Database"}, "ground_state": {"method": "r²SCAN", "program": "dft", "energy_above_hull_meV_per_atom": 0, "magnetic_order": "antiferromagnetic"}, "notes_on_the_results": {"notes": ["In the calculated order, spins are opposed in 2/3 of the Yb–Yb pairs at 3.95 Å. The real crystal's pattern can be another.", "It isn't an altermagnet, since a translation takes one spin's atoms to the other's, which makes the two spins' bands the same at every k-point. None of the orders that were searched is one.", "The remaining notes are on the crystal's structure and ground state.", "Learned potentials relaxed some other structures of this formula and put them higher, and DFT didn't calculate them, so one may still be lower.", "With an open 4f shell on Yb, the crystal may really have a gap: in our tests r²SCAN left none in NaYbS₂, to which HSE06 gave 2.2 eV."]}}